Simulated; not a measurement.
{"formula": "CsYTe3O8", "space_group": "R-3", "property": "electric field gradients and quadrupole couplings", "method": {"name": "r²SCAN", "program": "dft", "known_error": "In our tests on 74 crystals, 83 quadrupole couplings of various elements lay typically 10% from the measured ones, and within 25% four times in five, though small ones can be far off."}, "notes": ["The gradients are for atoms at rest. Vzz is the tensor's principal value of largest size. A coupling is the size of eQVzz/h, for the isotope's tabulated quadrupole moment Q (Stone, IAEA, INDC(NDS)-0833, 2021). A site's number counts its element's sites in the structure's order.", "Spin–orbit coupling is left out, which can move the gradients at and beside Te. In our tests it moved some heavy elements' by next to nothing, and Bi's in Bi₂Se₃ by over half.", "The remaining notes are on the crystal's structure and ground state.", "The gap in r²SCAN is typically 20 to 30% too narrow, by our tests."], "structure": {"cell": {"a": 7.341, "c": 29.149}, "sites": [["Cs", "6c", 0, 0, 0.1422], ["Y", "3a", 0, 0, 0], ["Y", "3b", 0, 0, 0.5], ["Te", "18f", 0.0011, 0.4972, 0.9402], ["O", "6c", 0, 0, 0.261], ["O", "6c", 0, 0, 0.383], ["O", "18f", 0.0062, 0.2486, 0.9515], ["O", "18f", 0.0413, 0.5244, 0.1227]], "relaxed_in": "r²SCAN", "starting_structure": "a measured one from the Crystallography Open Database"}, "values": {"sites": {"Cs": {"Vzz_1e21_V_per_m2": -8.75, "asymmetry": 0.0, "isotope": "133Cs", "quadrupole_coupling_size_MHz": 0.725, "highest_NQR_line_MHz": 0.155}, "Y1": {"Vzz_1e21_V_per_m2": -0.89, "asymmetry": 0.0}, "Y2": {"Vzz_1e21_V_per_m2": -2.05, "asymmetry": 0.0}, "Te": {"Vzz_1e21_V_per_m2": -50.8, "asymmetry": 0.66}, "O1": {"Vzz_1e21_V_per_m2": -8.55, "asymmetry": 0.0, "Vzz_axis": "along c", "isotope": "17O", "quadrupole_coupling_size_MHz": 5.29, "highest_NQR_line_MHz": 1.59}, "O2": {"Vzz_1e21_V_per_m2": -7.89, "asymmetry": 0.0, "Vzz_axis": "along c", "isotope": "17O", "quadrupole_coupling_size_MHz": 4.88, "highest_NQR_line_MHz": 1.47}, "O3": {"Vzz_1e21_V_per_m2": 11.2, "asymmetry": 0.04, "Vzz_axis": "towards a neighbouring Te", "isotope": "17O", "quadrupole_coupling_size_MHz": 6.92, "highest_NQR_line_MHz": 2.07}, "O4": {"Vzz_1e21_V_per_m2": 11.5, "asymmetry": 0.21, "Vzz_axis": "towards a neighbouring Te", "isotope": "17O", "quadrupole_coupling_size_MHz": 7.13, "highest_NQR_line_MHz": 2.12}}}, "ground_state": {"method": "r²SCAN", "program": "dft", "energy_above_hull_meV_per_atom": 0, "magnetic_order": "none"}, "notes_on_the_results": {"notes": ["By Löwdin's projections, O1's p orbital along the axis of Vzz holds 1.84 electrons, and the two across it 1.60 each on average; O3's p orbital along the axis of Vzz holds 1.47 electrons, and the two across it 1.80 each on average; O4's p orbital along the axis of Vzz holds 1.46 electrons, and the two across it 1.78 each on average. These counts move charge from anions to cations, so they compare only between sites with like neighbours, and to about 0.03 electron. In our tests such counts followed large changes of a gradient, but not always those of about 10%."]}, "run_times": {"this_property": ["r²SCAN single point with electric field gradients (26 atoms, 81 k-points): 8 s on 16 vCPUs (AMD EPYC).", "r²SCAN single point (26 atoms, 81 k-points): 17 s on 16 vCPUs (AMD EPYC).", "Together these used 6.7 vCPU-minutes."]}}